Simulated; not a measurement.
{"layers_of": "SiF", "formula": "SiF", "series": "Only the coverage changes.", "face": "NiSi(111)", "about": "Part of a network of reactions for the thermal atomic layer deposition of NiSi on itself. The slab was cut from the crystal at rev-vdW-DF2's lattice (a = 5.156, b = 3.364, c = 5.600 Å), and is 8.2 Å thick, with its lowest 57% of atoms held and Ni and Si outermost. In rev-vdW-DF2 it had the lowest surface energy, by only 1 to 3%, of 39 endings of 9 low-index faces that aren't polar, each in its smallest cell, at chemical potentials midway between those of the film's equilibria with its two neighbouring solids. In rev-vdW-DF2's tests of this slab with Cl, CO and an adatom, a finer k-mesh than the energies' moved an energy of adsorption by up to 0.01 eV (0.8%), a wider cell (where the site was the same) by 0.009 eV (0.7%), and more held layers by 0.03 eV (2.3%), where the percentages are of those energies' mean size.", "method": "Plane-wave PAW DFT in our DFT code. rev-vdW-DF2 made the structures and vibrations, from starts that learned potentials proposed, and r²SCAN+rVV10, optB88-vdW and RPBE are single points on those structures. optB88-vdW is close kin to rev-vdW-DF2, so their agreement shows little. RPBE has no dispersion, so it binds large fragments too weakly, to the slab and to each other. A star marks what is adsorbed. Energies are electronic, with no zero-point energy unless they say so. PET-MAD ran with D3 dispersion. The slab is Ni42Si48, with its lowest 51 atoms held, in a cell of 1.16 nm² by 25 Å, with a dipole correction. Its k-mesh is 2×2 shifted for structures and 3×3 shifted for energies, which are extrapolated from a Gaussian smearing of 0.2 eV. Each energy had a search for lower electronic states. rev-vdW-DF2's also tested for a magnet, and the other methods have spin only where it found one. Each layer is the lowest that was found with every copy whole and touching the slab, and with no atom of the slab over about 1.8 Å from its site. It has to repeat with the cell, so an order that doesn't fit is missed. Copies may not come within bonding distance, of about 1.25 single bonds, except by metal, Si or B atoms, or as bare P. Nothing here tests a layer against breaking up, or against a compound of the film.", "known_errors": ["Against 9 binding energies of H, O and small molecules on Ru, Rh and Ir, derived from measurements, the mean absolute error was 0.33 eV (29% of the mean size) in rev-vdW-DF2, 0.49 (43%) in r²SCAN+rVV10, 0.33 (29%) in optB88-vdW and 0.29 (25%) in RPBE. In rev-vdW-DF2, all of them were too strong. RPBE's error is mostly that of NH₃ and two alkanes, which it binds too weakly or not at all. In rev-vdW-DF2, 7 differences between them of over 0.2 eV (0.61 on average) were 25% off, and 100% had the right sign. So rev-vdW-DF2 missed our pass mark (0.2 eV and 25%, with differences under 50% off and 85% right in sign). Trends between faces are barely tested. No measured case had a halogen, a precursor or a large ligand, or was on Mo or a compound.", "Against the 7 densest layers seen in vacuum on Ru and Rh, the mean absolute error was 0.10 of a layer (17% of the mean size) in rev-vdW-DF2, 0.14 (23%) in r²SCAN+rVV10, 0.10 (17%) in optB88-vdW and 0.08 (14%) in RPBE. Ours end where one more molecule binds by under 30 kT, partly at assumed temperatures, and Cl's and Br's were 56% and 31% too dense in rev-vdW-DF2, though slow sticking may limit the measured ones. Against 2 measured falls of binding with coverage on Ru, the mean absolute error was 0.18 eV (41% of the mean size) in rev-vdW-DF2, 0.15 (34%) in r²SCAN+rVV10, 0.18 (40%) in optB88-vdW and 0.07 (16%) in RPBE. So rev-vdW-DF2 met our pass mark (20% in the layers, and 0.2 eV and 50% in the falls). No measured case was of a large ligand, or on Mo or a compound.", "For 42 random fragments and faces, a search twice as long from another seed differed by 0.010 eV a copy on average over 216 counts (4% of their mean change with coverage), and 0.24 at worst, where no atom of the slab had moved by over 0.8 Å. Where one had, it was 0.037 eV a copy on average over 69 counts (11% of their mean change with coverage), and 0.23 at worst.", "In 54 random cases with no spin in the narrower cells, VASP's r²SCAN+rVV10 gave the changes in a copy's mean energy with coverage within 0.011 eV of this program's on average (2.4% of their mean size), and 0.05 eV at worst."], "search": "At each count the learned potential PET-MAD began 64 to 128 relaxations, of ordered and random arrangements and of changes to the lowest. Another learned potential also ranked the lowest, with short anneals. DFT relaxed up to 4 of each count, and a lower one may exist.", "reaction": "HF(g) + SiH4(g) → SiF* + 2.5 H2(g)", "how_to_read": "A further copy's energy is the mean for those added since the row before. Structures have z from the clean slab's highest atom. Only the last listed copy vibrates, with everything else still, and it needn't be a typical one.", "clean_face_in_rev-vdW-DF2": {"sides_Å": [[12.21, 0.0], [-3.64, 9.48]], "repeats_of_its_smallest_cell": 3, "work_function_eV": 4.92, "highest_atoms_Å": "Ni -0.80 9.46 -1.69; Ni 4.48 6.30 -1.69; Ni 9.76 3.14 -1.69; Ni 3.29 2.61 -1.37; Ni 4.93 8.94 -1.37; Ni -2.00 5.78 -1.37; Si 1.27 3.45 -0.60; Si 6.56 0.29 -0.60; Si 8.20 6.61 -0.60; Ni 5.72 2.53 -0.51; Ni 7.36 8.85 -0.51; Ni 0.44 5.69 -0.52; Si 0.93 0.04 -0.30; Si 2.57 6.36 -0.30; Si 7.86 3.20 -0.30; Si 4.21 4.40 -0.20; Si 9.50 1.24 -0.20; Si -1.07 7.57 -0.20; Ni 1.14 8.19 -0.25; Ni 6.43 5.03 -0.25; Ni -0.50 1.86 -0.25; Si 4.20 0.91 0.00; Si 5.84 7.23 0.00; Si -1.08 4.07 0.00"}, "layers": [{"copies": 1, "per_nm²": 0.9, "each_further_copy_eV": {"rev-vdW-DF2": -2.05, "r²SCAN+rVV10": -2.28, "optB88-vdW": -1.97, "RPBE": -1.66, "range": "0.62 eV, 31% of their mean size (0.31 eV without RPBE)", "signs": "agree"}, "in_rev-vdW-DF2": {"copies_by_their_bonds": {"Si to 2 Ni and 3 Si": 1}, "bonds_to_the_slab_Å": {"Si–Ni": "2.52 to 2.61", "Si–Si": "2.37 to 2.43"}, "mean_bader_charge_e": -0.03, "work_function_eV": 5.15, "largest_move_of_a_slab_atom_Å": 0.26, "the_last_copy's_wavenumbers_cm-1": "107 136 187 256 312 799", "structure_Å": "F 3.57 8.72 2.15; Si 3.64 8.07 0.66"}}, {"copies": 4, "per_nm²": 3.5, "each_further_copy_eV": {"rev-vdW-DF2": -1.7, "r²SCAN+rVV10": -1.82, "optB88-vdW": -1.63, "RPBE": -1.3, "range": "0.52 eV, 32% of their mean size (0.19 eV without RPBE)", "signs": "agree"}, "mean_of_all_copies_eV": {"rev-vdW-DF2": -1.79, "r²SCAN+rVV10": -1.94, "optB88-vdW": -1.71, "RPBE": -1.39}, "in_rev-vdW-DF2": {"copies_by_their_bonds": {"Si to 2 Ni and 3 Si": 2, "Si to 1 Ni and 3 Si": 2}, "bonds_to_the_slab_Å": {"Si–Ni": "2.53 to 2.78", "Si–Si": "2.36 to 2.61"}, "to_the_nearest_other_copy_Å": "2.51 to 5.60", "contacts_of_bonding_length_between_copies": {"Si–Si": 1}, "mean_bader_charge_e": 0.01, "work_function_eV": 5.7, "largest_move_of_a_slab_atom_Å": 0.34, "the_last_copy_is_bonded": "Si to 2 Ni and 3 Si", "the_last_copy's_wavenumbers_cm-1": "107 137 187 266 309 808", "structure_Å": "F 1.93 2.54 2.25; Si 2.09 1.87 0.79; F 8.29 4.73 2.68; Si 8.77 5.06 1.17; F -3.12 8.25 2.60; Si -2.98 7.53 1.15; F 3.52 8.72 2.17; Si 3.60 8.05 0.69"}}, {"copies": 6, "per_nm²": 5.2, "each_further_copy_eV": {"rev-vdW-DF2": -1.19, "r²SCAN+rVV10": -1.2, "optB88-vdW": -1.2, "RPBE": -0.7, "range": "0.50 eV, 47% of their mean size (0.01 eV without RPBE)", "signs": "agree"}, "mean_of_all_copies_eV": {"rev-vdW-DF2": -1.59, "r²SCAN+rVV10": -1.69, "optB88-vdW": -1.54, "RPBE": -1.16}, "in_rev-vdW-DF2": {"copies_by_their_bonds": {"Si to 1 Ni and 3 Si": 2, "Si to 2 Ni and 3 Si": 1, "Si to 1 Ni and 2 Si": 1, "Si to 1 Ni and 1 Si": 1, "Si to 2 Si": 1}, "bonds_to_the_slab_Å": {"Si–Ni": "2.22 to 2.62", "Si–Si": "2.36 to 2.88"}, "to_the_nearest_other_copy_Å": "2.33 to 4.16", "contacts_of_bonding_length_between_copies": {"Si–Si": 2}, "mean_bader_charge_e": 0.05, "work_function_eV": 5.79, "largest_move_of_a_slab_atom_Å": 0.59, "the_last_copy_is_bonded": "Si to 2 Si", "the_last_copy's_wavenumbers_cm-1": "96 138 173 230 374 822", "structure_Å": "F 8.76 5.61 2.20; Si 8.90 4.95 0.73; F 1.16 1.77 2.68; Si 1.54 1.67 1.12; F 2.08 4.77 2.53; Si 2.29 4.79 0.93; F 5.80 2.77 2.90; Si 5.64 1.75 1.67; F 1.33 8.43 3.27; Si 2.07 8.91 1.91; F 4.22 6.58 3.01; Si 3.97 7.47 1.68"}}, {"copies": 8, "per_nm²": 6.9, "each_further_copy_eV": {"rev-vdW-DF2": -1.44, "r²SCAN+rVV10": -1.33, "optB88-vdW": -1.44, "RPBE": -1.0, "range": "0.44 eV, 34% of their mean size (0.11 eV without RPBE)", "signs": "agree"}, "mean_of_all_copies_eV": {"rev-vdW-DF2": -1.55, "r²SCAN+rVV10": -1.6, "optB88-vdW": -1.52, "RPBE": -1.12}, "in_rev-vdW-DF2": {"copies_by_their_bonds": {"Si to 1 Ni and 3 Si": 3, "Si to 1 Si": 2, "Si to 3 Si": 1, "Si to 1 Ni and 2 Si": 1, "Si to 1 Ni and 1 Si": 1}, "bonds_to_the_slab_Å": {"Si–Ni": "2.27 to 2.83", "Si–Si": "2.37 to 2.87"}, "to_the_nearest_other_copy_Å": "2.40 to 2.49", "contacts_of_bonding_length_between_copies": {"Si–Si": 6}, "mean_bader_charge_e": 0.06, "work_function_eV": 6.2, "largest_move_of_a_slab_atom_Å": 0.43, "the_last_copy_is_bonded": "Si to 1 Si", "the_last_copy's_wavenumbers_cm-1": "104 122 187 287 334 827", "structure_Å": "F 8.23 4.85 2.74; Si 8.81 5.17 1.27; F 1.38 1.73 2.76; Si 1.92 2.08 1.28; F 5.77 11.37 3.08; Si 4.87 10.68 1.93; F 2.10 5.28 2.57; Si 2.25 4.54 1.14; F 5.64 2.76 2.93; Si 6.19 1.80 1.74; F 8.94 8.33 2.58; Si 9.18 7.63 1.15; F 1.19 8.40 3.17; Si 2.00 8.88 1.86; F 4.74 7.61 3.47; Si 4.38 8.31 2.06"}}, {"copies": 10, "per_nm²": 8.6, "each_further_copy_eV": {"rev-vdW-DF2": -1.25, "r²SCAN+rVV10": -1.4, "optB88-vdW": -1.32, "RPBE": -0.51, "range": "0.89 eV, 79% of their mean size (0.15 eV without RPBE)", "signs": "agree"}, "mean_of_all_copies_eV": {"rev-vdW-DF2": -1.49, "r²SCAN+rVV10": -1.56, "optB88-vdW": -1.48, "RPBE": -1.0}, "in_rev-vdW-DF2": {"copies_by_their_bonds": {"Si to 1 Ni and 1 Si": 4, "Si to 1 Si": 4, "Si to 2 Si": 1, "Si to 1 Ni and 3 Si": 1}, "bonds_to_the_slab_Å": {"Si–Ni": "2.19 to 2.65", "Si–Si": "2.32 to 2.88"}, "to_the_nearest_other_copy_Å": "2.33 to 2.40", "contacts_of_bonding_length_between_copies": {"Si–Si": 8}, "mean_bader_charge_e": 0.09, "work_function_eV": 6.24, "largest_move_of_a_slab_atom_Å": 0.44, "the_last_copy_is_bonded": "Si to 1 Si", "the_last_copy's_wavenumbers_cm-1": "106 159 203 318 338 842", "structure_Å": "F 5.49 1.74 2.82; Si 6.54 2.36 1.72; F 6.51 5.38 3.31; Si 7.08 4.65 1.99; F 4.91 7.68 3.53; Si 4.58 8.29 2.08; F -0.32 0.99 2.95; Si 0.43 1.50 1.62; F 1.46 7.96 3.10; Si 2.24 8.14 1.71; F 10.17 4.59 3.46; Si 9.50 4.87 2.02; F 9.34 1.81 3.17; Si 8.51 1.15 1.94; F -3.06 8.09 2.51; Si -2.62 7.11 1.29; F 2.08 5.39 2.46; Si 2.35 4.50 1.12; F 2.95 2.14 3.53; Si 2.61 2.26 1.96"}}, {"copies": 12, "per_nm²": 10.4, "each_further_copy_eV": {"rev-vdW-DF2": -1.36, "r²SCAN+rVV10": -1.28, "optB88-vdW": -1.44, "RPBE": -0.63, "range": "0.81 eV, 69% of their mean size (0.16 eV without RPBE)", "signs": "agree"}, "mean_of_all_copies_eV": {"rev-vdW-DF2": -1.47, "r²SCAN+rVV10": -1.52, "optB88-vdW": -1.47, "RPBE": -0.94}, "in_rev-vdW-DF2": {"copies_by_their_bonds": {"Si to 1 Si": 6, "Si to 1 Ni and 1 Si": 6}, "bonds_to_the_slab_Å": {"Si–Ni": "2.29 to 2.34", "Si–Si": "2.38 to 2.80"}, "to_the_nearest_other_copy_Å": "2.35 to 2.39", "contacts_of_bonding_length_between_copies": {"Si–Si": 12}, "mean_bader_charge_e": 0.1, "work_function_eV": 6.55, "largest_move_of_a_slab_atom_Å": 0.42, "the_last_copy_is_bonded": "Si to 1 Ni and 1 Si", "the_last_copy's_wavenumbers_cm-1": "118 144 192 294 336 818", "structure_Å": "F 9.33 1.57 3.22; Si 8.43 1.07 1.97; F 3.01 1.30 3.54; Si 2.70 1.88 2.08; F 1.45 8.77 3.22; Si 1.97 7.98 1.91; F 4.04 4.73 3.22; Si 3.14 4.23 1.97; F 9.94 4.46 3.54; Si 9.62 5.05 2.08; F 4.66 7.62 3.54; Si 4.34 8.21 2.08; F -0.19 2.45 3.22; Si 0.32 1.66 1.91; F -1.24 7.89 3.22; Si -2.14 7.39 1.97; F 0.18 5.34 2.84; Si 1.32 5.69 1.73; F 7.11 8.49 2.84; Si 8.25 8.85 1.73; F 5.46 2.17 2.84; Si 6.60 2.53 1.73; F 6.74 5.61 3.23; Si 7.25 4.82 1.91"}}, {"copies": 13, "per_nm²": 11.2, "mean_of_all_copies_eV": {"rev-vdW-DF2": -1.36, "r²SCAN+rVV10": -1.43, "optB88-vdW": -1.36, "RPBE": -0.8}, "in_rev-vdW-DF2": {"copies_by_their_bonds": {"Si to 1 Si": 6, "Si to 1 Ni and 1 Si": 3, "Si to 1 Ni": 2, "Si to 1 Ni and 2 Si": 2}, "bonds_to_the_slab_Å": {"Si–Ni": "2.20 to 2.41", "Si–Si": "2.33 to 2.87"}, "to_the_nearest_other_copy_Å": "1.78 to 2.38", "contacts_of_bonding_length_between_copies": {"Si–Si": 12, "F–Si": 2}, "mean_bader_charge_e": 0.09, "work_function_eV": 6.17, "largest_move_of_a_slab_atom_Å": 0.98, "the_last_copy_is_bonded": "Si to 1 Ni", "the_last_copy's_wavenumbers_cm-1": "126 174 210 311 372 828", "structure_Å": "F 9.29 1.47 3.20; Si 8.36 1.08 1.94; F 3.09 1.44 3.69; Si 3.16 2.00 2.19; F 1.32 9.01 3.30; Si 1.80 8.23 1.98; F 3.82 5.09 3.19; Si 3.22 4.32 1.90; F 9.63 4.98 3.77; Si 9.24 5.34 2.25; F 4.52 7.77 3.64; Si 4.17 8.24 2.14; F -0.86 3.16 3.48; Si -0.43 3.54 1.98; F -0.03 0.60 2.59; Si 0.98 1.72 1.42; F -1.29 8.07 3.16; Si -2.14 7.51 1.90; F 1.15 6.61 2.62; Si 1.13 5.19 1.47; F 7.03 8.15 2.88; Si 8.04 8.62 1.72; F 5.47 2.21 2.92; Si 6.59 2.60 1.75; F 6.32 5.51 3.39; Si 6.96 4.93 2.02"}}, {"copies": 14, "per_nm²": 12.1, "mean_of_all_copies_eV": {"rev-vdW-DF2": -1.23, "r²SCAN+rVV10": -1.29, "optB88-vdW": -1.19, "RPBE": -0.68}, "in_rev-vdW-DF2": {"copies_by_their_bonds": {"Si to 1 Si": 4, "Si to 1 Ni and 1 Si": 2, "Si to 2 Si": 2, "Si to 1 Ni and 2 Si": 2, "Si to 2 Ni and 2 Si": 1, "Si to 1 Ni and 3 Si": 1, "Si to 2 Ni and 1 Si": 1, "no bond to the slab": 1}, "bonds_to_the_slab_Å": {"Si–Ni": "2.24 to 2.48", "Si–Si": "2.33 to 2.91"}, "to_the_nearest_other_copy_Å": "2.33 to 2.51", "contacts_of_bonding_length_between_copies": {"Si–Si": 17}, "mean_bader_charge_e": 0.09, "work_function_eV": 6.48, "largest_move_of_a_slab_atom_Å": 0.47, "the_last_copy_is_bonded": "no bond to the slab", "the_last_copy's_wavenumbers_cm-1": "120 135 189 329 339 862", "structure_Å": "F 10.29 0.12 2.75; Si 11.33 0.39 1.54; F 7.16 6.45 2.98; Si 7.61 5.44 1.79; F 4.83 7.70 3.61; Si 4.31 7.40 2.12; F 8.21 1.36 3.35; Si 8.39 2.12 1.93; F -0.04 2.66 3.39; Si 0.54 2.83 1.87; F 10.07 4.20 3.71; Si 9.52 4.13 2.21; F 0.22 8.46 3.52; Si -0.20 8.58 1.98; F 2.18 9.95 2.71; Si 2.71 8.98 1.51; F 3.29 1.92 3.51; Si 2.61 1.64 2.09; F 3.42 4.65 3.50; Si 3.33 5.26 2.00; F 0.45 6.07 2.75; Si 1.05 5.14 1.56; F 5.41 3.24 2.81; Si 6.36 3.27 1.51; F 10.21 6.40 2.62; Si 9.67 7.41 1.40; F -2.61 9.10 4.26; Si -2.55 9.36 2.68"}}, {"copies": 15, "per_nm²": 13.0, "each_further_copy_eV": {"rev-vdW-DF2": -0.36, "r²SCAN+rVV10": -0.43, "optB88-vdW": -0.37, "RPBE": 0.35, "range": "0.78 eV, 207% of their mean size (0.07 eV without RPBE)", "signs": "differ, but only by RPBE's"}, "mean_of_all_copies_eV": {"rev-vdW-DF2": -1.17, "r²SCAN+rVV10": -1.24, "optB88-vdW": -1.14, "RPBE": -0.61}, "in_rev-vdW-DF2": {"copies_by_their_bonds": {"Si to 1 Si": 5, "Si to 1 Ni and 1 Si": 2, "Si to 1 Ni and 2 Si": 2, "Si to 2 Ni and 2 Si": 2, "Si to 2 Si": 1, "Si to 1 Ni and 3 Si": 1, "no bond to the slab": 1, "Si to 1 Ni": 1}, "bonds_to_the_slab_Å": {"Si–Ni": "2.21 to 2.46", "Si–Si": "2.33 to 2.91"}, "to_the_nearest_other_copy_Å": "2.31 to 2.45", "contacts_of_bonding_length_between_copies": {"Si–Si": 20}, "mean_bader_charge_e": 0.08, "work_function_eV": 6.71, "largest_move_of_a_slab_atom_Å": 0.54, "the_last_copy_is_bonded": "Si to 1 Ni", "the_last_copy's_wavenumbers_cm-1": "106 167 176 309 364 796", "structure_Å": "F 4.69 7.68 3.69; Si 4.13 7.36 2.23; F 8.13 1.04 2.96; Si 8.36 2.12 1.77; F 0.41 2.96 3.41; Si 0.84 2.90 1.83; F 10.18 4.05 3.60; Si 9.41 4.17 2.19; F 0.35 8.45 3.64; Si -0.17 8.63 2.13; F 2.07 10.00 2.65; Si 2.58 8.94 1.52; F 3.42 1.91 3.65; Si 2.89 1.69 2.15; F 3.31 4.52 3.46; Si 3.27 5.22 2.01; F 0.32 6.05 2.73; Si 1.01 5.24 1.49; F 5.29 3.11 2.62; Si 6.33 3.23 1.39; F -2.42 9.52 4.37; Si -2.42 9.55 2.78; F 7.27 8.15 3.45; Si 7.66 7.68 1.93; F 10.54 1.26 3.03; Si 11.45 0.82 1.77; F -2.12 6.57 3.52; Si -2.22 7.28 2.06; F 6.57 5.30 3.62; Si 7.31 5.38 2.18"}}], "denser_layers": "With 16 copies PET-MAD's relaxations left no such layer: a copy broke up (59 starts); a copy rose out of contact with the slab (4 starts); one of the slab's atoms left its site (1 start). DFT didn't try that count. So the last row is where the search ended, and a real layer may saturate before or after it.", "unevenness": "In rev-vdW-DF2 these counts lie above patches of a thinner and a denser layer: 6 (0.25 eV a cell), 14 (0.47 eV a cell). Either the copies gather into islands, or the denser layer rebuilds the face, or the cell or the search missed a lower arrangement.", "lower_structures": ["In rev-vdW-DF2, with 13 in the cell, a start in which a copy broke up ended 0.42 eV a cell lower, so that layer is at best metastable.", "In rev-vdW-DF2, with 14 in the cell, a start in which a copy rose out of contact with the slab ended 0.24 eV a cell lower, so that layer is at best metastable."], "whether_the_methods_agree_on_further_copies": {"margin_eV": 0.05, "on_each_member's_sign": {"agree": 6, "disagree": 1}, "on_each_pair's_order": {"agree": 16, "disagree": 4, "too_close_to_tell": 1}}, "doubts": ["Some of these results are doubtful; see the notes after them."], "notes_on_the_results": {"doubts": ["With 13 in the cell, atoms of the slab move by up to 1.0 Å, which the listed structures don't show. So those energies include a lifting of atoms or a rebuilding of the face, which wasn't searched for itself. They can lie several eV a cell above the lowest, so no further copy's energy is listed between such a row and the next."]}, "run_times": ["a search for a fragment's layers with the learned potential PET-MAD (126 atoms): 4,984 s on 16 vCPUs (AMD EPYC).", "anneals by molecular dynamics, and relaxations with a learned potential, and not DFT, 9 runs (92 to 120 atoms): 57 to 118 s each on one shared H100.", "relaxations with a learned potential, and not DFT, 9 runs (92 to 120 atoms): 1 to 2 s each on one shared H100.", "rev-vdW-DF2 relaxation of a slab in our DFT code, 37 runs (90 to 120 atoms): 40 to 264 s each on 16 vCPUs (AMD EPYC).", "rev-vdW-DF2 single point on a slab in our DFT code, with a search for lower electronic states, 11 runs (90 to 120 atoms): 27 to 556 s each on 16 vCPUs (AMD EPYC).", "r²SCAN+rVV10 single point on a slab in our DFT code, with a search for lower electronic states, 10 runs (90 to 120 atoms): 126 to 292 s each on 16 vCPUs (AMD EPYC).", "optB88-vdW single point on a slab in our DFT code, with a search for lower electronic states, 10 runs (90 to 120 atoms): 44 to 97 s each on 16 vCPUs (AMD EPYC).", "RPBE single point on a slab in our DFT code, with a search for lower electronic states, 10 runs (90 to 120 atoms): 29 to 81 s each on 16 vCPUs (AMD EPYC).", "rev-vdW-DF2 force constants of an adsorbate by finite differences in our DFT code, 9 runs (92 to 120 atoms): 157 to 281 s each on 16 vCPUs (AMD EPYC)."]}